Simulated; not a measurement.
{"formula": "YCr2SiC", "space_group": "Cmcm", "property": "surface energy and work function", "of": {"face": "(1 0 0)", "termination": "YCr2SiC, with YCr2SiC at 1.92 Å beneath it as cut"}, "method": {"name": "r²SCAN on a slab", "program": "dft", "known_error": "In our r²SCAN tests on four faces of Fe and Ni, work functions were 0.25 to 1.0 eV too low, and Fe's mean surface energy matched measurement; other magnets' are untested."}, "notes": ["The slab was started in the crystal's magnetic order, and no other was tried at the face.", "The surface stress is rough: in our test on one face of a metal, it went from 0.8 to 1.9 N/m with the mesh and the thickness.", "The moments are sizes, for each element's outermost atoms, however deep those lie. Each is within a sphere whose radius is about 0.4 of its atom's shortest bond, so a change in that bond at the face changes the value by that alone.", "The slab is bare and stoichiometric. A learned potential (PET-OMat) chose its cut and starting positions, from which r²SCAN relaxed it. A reconstruction may have been missed, and no other thickness was tried.", "The remaining notes are on the crystal's structure and ground state.", "r²SCAN puts the magnetic metals Cr, Fe and Co too low in energy beside many of their compounds, so one that has been made can seem unstable, most of all where that element is among its competing phases.", "r²SCAN can give a metal moments that are too large, or that the real one lacks, and can choose the wrong order."], "structure": {"cell": {"a": 3.842, "b": 10.769, "c": 7.176}, "sites": [["Y", "4c", 0, 0.4602, 0.25], ["Cr", "8f", 0, 0.1687, 0.0642], ["Si", "4c", 0, 0.7369, 0.25], ["C", "4a", 0, 0, 0]], "relaxed_in": "r²SCAN", "starting_structure": "a calculated one, made by putting other elements into a structure from the Materials Project or the Crystallography Open Database and relaxing it with the learned potential PET-OMat", "slab": {"atoms": 60, "thickness_A": 11.5, "surface_cell": {"a": 7.18, "b": 10.77, "gamma": 90.0}}}, "values": {"surface_energy_J_per_m2": 2.06, "work_function_eV": 4.03, "tensile_surface_stress_averaged_over_directions_N_per_m": 0.2, "outer_atoms_move_out_from_slab_middle_A": {"Cr": -0.02, "Y": -0.25, "Si": 0.17, "C": -0.22}, "moment_within_spheres_of_topmost_atoms_μB": {"Cr": 2.22}, "their_moment_within_spheres_in_the_crystal_μB": {"Cr": 1.86}}, "ground_state": {"method": "r²SCAN", "program": "dft", "energy_above_hull_meV_per_atom": 1, "magnetic_order": "antiferromagnetic"}, "notes_on_the_results": {"notes": ["The cut breaks 20.7 Y–Cr (3.24 to 3.27 Å), 10.4 Cr–Si (2.45 Å), 10.4 Y–C (2.66 Å), 5.2 Cr–Cr (2.76 Å) and 5.2 Y–Si (3.08 Å) bonds per nm², for the two new faces together."]}, "run_times": {"this_property": ["The learned potential PET-OMat, first guess at the structure, which DFT may not use (20 atoms): 10 s on 4 vCPUs (AMD EPYC).", "The learned potential PET-OMat, screening and relaxations of candidate slabs, 4 runs: from 31 s (at most 96 atoms, 1 face) to 4.1 min (at most 148 atoms, 6 faces) on 16 vCPUs, summing to 9.2 min.", "r²SCAN relaxation in a fixed cell, 3 runs (spin-polarised, cell with vacuum, 5 steps): from 87 s (40 atoms, 40 k-points) to 4.1 min (100 atoms, 16 k-points) on 16 vCPUs (AMD EPYC), summing to 7.4 min.", "r²SCAN single point, 6 runs (spin-polarised): from 36 s (20 atoms, 816 k-points) to 7.3 min (100 atoms, 30 k-points, cell with vacuum) on 16 vCPUs, summing to 14 min.", "Together these used 8.1 vCPU-hours.", "These runs were for 3 cuts of its faces together."]}}